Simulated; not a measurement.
{"formula": "Ca2ZrTiGe2O10", "space_group": "P-1", "property": "Bader charges", "method": {"name": "r²SCAN, with Bader's analysis of the density", "program": "our DFT code", "known_error": "In our tests on over 100 crystals, our DFT code's and VASP's mean charges of an element differed by 0.01 e in the median, and by about 0.3 e at most, in perchlorates, where our DFT code's match a calculation with all the electrons."}, "notes": ["Sites are numbered by element in the order of the structure's list, and are given only where an element's atoms differ by 0.05 e or more.", "A Bader charge is not an oxidation state: in a salt it's usually smaller, and in an alloy it also counts how the atoms share the space.", "Our own script averages the atoms' charges, and gives any maximum of the density on a bond between two like atoms of a non-metal or metalloid to those atoms.", "The remaining notes are on the crystal's structure and ground state.", "In a wide-gap oxide of Ti, V, Nb, Ta, Mo or W, the gap in r²SCAN is typically 0 to 15% below the measured edge of absorption, by our tests."], "values": {"mean_charges_e": {"Ca": 1.64, "Zr": 2.72, "Ti": 2.38, "Ge": 2.46, "O": -1.33}, "charges_of_unlike_sites_e": {"O1": -1.28, "O2": -1.35, "O3": -1.35, "O4": -1.35, "O5": -1.33}, "mean_basin_volumes_Å3": {"Ca": 12.2, "Zr": 9.9, "Ti": 6.9, "Ge": 7.8, "O": 14.6}}, "structure": {"cell": {"a": 5.479, "b": 5.728, "c": 7.316, "alpha": 104.93, "beta": 101.63, "gamma": 107.1}, "sites": [["Ca", "2i", 0.3356, 0.6772, 0.7063], ["Zr", "1a", 0, 0, 0], ["Ti", "1b", 0, 0, 0.5], ["Ge", "2i", 0.3248, 0.6865, 0.2538], ["O", "2i", 0.0921, 0.9405, 0.7389], ["O", "2i", 0.0769, 0.6773, 0.3764], ["O", "2i", 0.2855, 0.3766, 0.1091], ["O", "2i", 0.3187, 0.8858, 0.1101], ["O", "2i", 0.3821, 0.2315, 0.55]], "relaxed_in": "r²SCAN", "starting_structure": "a calculated one from the Materials Project"}, "ground_state": {"method": "r²SCAN", "program": "our DFT code", "energy_above_hull_meV_per_atom": 5, "magnetic_order": "none"}, "run_times": {"this_property": ["Our DFT code, r²SCAN single point with Bader charges (16 atoms, 210 k-points): 14 s on 16 vCPUs (AMD EPYC)."]}}